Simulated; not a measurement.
{"formula": "Pt2Al3", "space_group": "P-3m1", "property": "relaxed structure and ground state", "method": {"name": "r²SCAN-L", "program": "VASP 6.6.1", "in_general": "The crystal is relaxed with density functional theory in VASP, a plane-wave PAW code, using r²SCAN-L, a meta-GGA functional that takes the density's Laplacian in place of the orbitals' kinetic energy, with spin. DFT starts from a learned potential's guess (PET-MAD or PET-OMat) where that lies near the starting structure, and from the starting structure too where the guess goes far. A few collinear magnetic orders are tried wherever a moment survives, and the relaxation keeps the starting symmetry unless such an order lowers it. All this is at 0 K, for perfectly ordered crystals, without zero-point energy, spin–orbit coupling, a Hubbard U or long-range dispersion forces. VASP gives the energies, forces and stresses, and our own optimiser moves the atoms and the cell, with the stress corrected for the finite cutoff. With moments it converges badly in VASP at these settings. In our tests on 16 small magnets a tenth of its runs failed, and only four crystals had a result after four or more hours on 16 CPUs. Four elements that it doesn't take here converged in it to energies that seem too low by over 0.1 eV per atom, and a compound could do the same.", "caveats": ["In our tests this functional took one or more elements, which it isn't run on, to energies that seem too low by over 0.1 eV per atom. A compound could do the same."]}, "structure": {"cell": {"a": 4.214, "c": 5.226}, "sites": [["Pt", "2d", "1/3", "2/3", 0.1701], ["Al", "1a", 0, 0, 0], ["Al", "2d", "1/3", "2/3", 0.6475]], "relaxed_in": "r²SCAN-L", "starting_structure": "a calculated one from the Materials Project", "before_relaxation": {"space_group": "P-3m1", "cell": {"a": 4.207, "c": 5.189}, "sites": [["Pt", "2d", "1/3", "2/3", 0.1661], ["Al", "1a", 0, 0, 0], ["Al", "2d", "1/3", "2/3", 0.6468]]}}, "values": {"volume_Å3_per_atom": 16.07, "density_g_per_cm3": 9.74, "formation_energy_eV_per_atom": -0.988, "band_gap_eV": 0.0, "magnetic_order": "none"}, "notes_on_the_results": {"notes": ["Relaxed Pt₂Al₃: space group P-3m1, 5 atoms in the primitive cell, 16.07 Å³ per atom, 9.74 g/cm³", "Neighbours: Pt has 8 Al at 2.50 to 2.73 Å and 3 Pt at 3.01 Å. Al1 has 6 Pt at 2.59 Å and 6 Al at 3.05 Å. Al2 has 5 Pt (1 at 2.50, 3 at 2.61 and 1 at 2.73 Å) and 6 Al (3 at 2.88 and 3 at 3.05 Å).", "Formation energy: −0.988 eV per atom, from fcc Pt (space group Fm-3m) and fcc Al (space group Fm-3m).", "Magnetism: no moments. No lower state came from starting with parallel spins.", "Band gap (r²SCAN-L): none, so it is a metal. The density of states at the Fermi level, averaged over about 0.1 eV, is 0.18 per eV per atom."]}, "run_times": {"this_calculation": ["VASP, r²SCAN-L single point, 4 runs (5 atoms): from 88 s (288 k-points, light settings) to 37 min (288 k-points, spin-polarised, light settings) on 4 vCPUs, summing to 56 min.", "The learned potential PET-OMat, finite-difference Hessian to precondition DFT's relaxation (5 atoms): 12 s on 4 vCPUs (AMD EPYC).", "VASP, r²SCAN-L relaxation (5 atoms, 288 k-points, 3 steps): 19 min on 16 vCPUs (AMD EPYC).", "VASP, r²SCAN-L single point with band energies (5 atoms, 800 k-points, bands at 208 k-points): 2.6 min on 16 vCPUs (Intel Xeon).", "Together these used 9.5 vCPU-hours."]}}